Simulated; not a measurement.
{"formula": "SrCaAl4O8", "space_group": "Imm2", "property": "Bader charges", "method": {"name": "r²SCAN, with Bader's analysis of the density", "program": "our DFT code", "known_error": "In our tests on over 100 crystals, our DFT code's and VASP's mean charges of an element differed by 0.01 e in the median, and by about 0.3 e at most, in perchlorates, where our DFT code's match a calculation with all the electrons."}, "notes": ["A Bader charge is not an oxidation state: in a salt it's usually smaller, and in an alloy it also counts how the atoms share the space.", "Our own script averages the atoms' charges, and gives any maximum of the density on a bond between two like atoms of a non-metal or metalloid to those atoms.", "The remaining notes are on the crystal's structure and ground state.", "The gap in r²SCAN is typically 20 to 30% too narrow, by our tests."], "structure": {"cell": {"a": 7.99, "b": 8.928, "c": 4.985}, "sites": [["Sr", "2a", 0, 0, 0], ["Ca", "2b", 0, 0.5, 0.4485], ["Al", "8e", 0.2084, 0.3336, 0.9738], ["O", "4c", 0.1969, 0, 0.5865], ["O", "4d", 0, 0.3309, 0.0776], ["O", "8e", 0.2127, 0.3308, 0.6204]], "relaxed_in": "r²SCAN", "starting_structure": "a calculated one, made by putting other elements into a structure from the Materials Project or the Crystallography Open Database and relaxing it with the learned potential PET-OMat"}, "values": {"mean_charges_e": {"Sr": 1.68, "Ca": 1.63, "Al": 2.56, "O": -1.69}, "mean_basin_volumes_Å3": {"Sr": 18.3, "Ca": 11.9, "Al": 3.5, "O": 16.7}}, "ground_state": {"method": "r²SCAN", "program": "our DFT code", "energy_above_hull_meV_per_atom": 7, "magnetic_order": "none"}, "run_times": {"this_property": ["Our DFT code, r²SCAN single point with Bader charges (14 atoms, 256 k-points): 23 s on 4 vCPUs (AMD EPYC)."]}}